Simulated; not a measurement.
{"property": "migration barrier, by several methods", "host": "BAs", "host_structure": "zinc-blende", "defect": "interstitial N", "charge": 1, "unpaired_electrons": 0, "definition": "The highest point of the lowest path that was found on which the guest can travel without end in at least one direction, counted from the defect's lowest form (a form is a relaxed local minimum), at a fixed charge and spin. As for diffusion in equilibrium, the path needn't pass through that form, though a guest that starts there has to get out of it first. The guest may take a host atom's site while that atom stays beside it (within 3.3 Å for the lowest form, unless the path has a lower one, and about 4.7 Å on the way, or 0.3 Å more in the larger cell). It leaves out the energy to form the defect, and any trapping at others. That path is r²SCAN's, for travel in all three dimensions. A rough first look in r²SCAN tried the charges +3, +1, 0 and −1, and set aside +3, for which it had no lowest form that held its carriers. This one was taken as the lowest of the rest over part of the gap. It needn't be the stable one at a given Fermi level.", "in_every_method": "The structures are r²SCAN's, in fixed supercells on the host's r²SCAN lattice, and the other methods' values are at those. A method shares the doubts of those that it builds on. There is no zero-point, thermal or spin–orbit term, and the two functionals have no added dispersion term. The values are for supercells with no spin polarisation, and a state with opposite moments on two parts of the defect can be lower. A charged cell has a uniform background, and no correction, which would nearly cancel in a barrier.", "check_against_measurements": "Only the two functionals were set against measurements of anything like this defect. The search can miss a lower form or path, which no later method would mend, and a measured barrier can include trapping or be along a harder direction.", "methods": [{"method": "r²SCAN", "program": "dft", "how": "Plane-wave PAW DFT, on the host's r²SCAN lattice, with the supercell fixed and all atoms free. Forms were relaxed from many starts and joined by climbing-image elastic bands, in r²SCAN at 420 eV, in 64 sites with 2×2×2 k-points. The search then went on from its low forms and hops in 216 sites with one mean-value k-point. In all it took 92 relaxations and 66 bands in r²SCAN. r²SCAN's barrier is from single points on the deciding structures, at 520 eV with 2×2×2 k-points. Those runs were made earlier, and aren't among the times below.", "known_error": "It missed 10 loosely measured barriers of interstitials, most in nitrides, by 0.43 eV on average (at worst 1.15 too low).", "barrier_eV": 1.45}, {"method": "HSE06", "program": "dft", "how": "r²SCAN's value, plus the change from r²SCAN to HSE06 in self-consistent single points, in 64 sites at 520 eV with 2×2×2 k-points.", "known_error": "With its own structures it did about as well as r²SCAN on those.", "barrier_eV": 1.73}, {"method": "RPA+ on r²SCAN's orbitals", "program": "dft", "how": "r²SCAN's value, plus the change from r²SCAN to exact exchange with random-phase correlation and a local short-range correction, evaluated once on r²SCAN's orbitals. That is for the whole cell of 64 sites at 500 eV, without the cores' correlation, at the one k-point (½, ½, 0).", "known_error": "It wasn't checked on this sort of defect, and was no nearer than r²SCAN to other guests' measured barriers. Another k-point moved its change by up to 0.24 eV in a test with a small gap, and by 0.03 or less in four others.", "doubts": ["Some of these results are doubtful; see the notes after them."], "barrier_eV": 1.6, "each_run_with_its_scf": ["14.0 minutes on 32 vCPUs, with 18 GiB", "12.1 minutes on 32 vCPUs, with 18 GiB"], "notes_on_the_results": {"doubts": ["r²SCAN's gap at that k-point is only 0.40 eV in one structure, and the RPA is unsure at small gaps."]}}, {"method": "RPA+ on HSE06's orbitals", "program": "dft", "how": "HSE06's value, plus the change from HSE06 to exact exchange with random-phase correlation and a local short-range correction, evaluated once on HSE06's orbitals. That is for the whole cell of 64 sites at 500 eV, without the cores' correlation, at the one k-point (½, ½, 0).", "known_error": "It wasn't checked on this sort of defect, and was no nearer than r²SCAN to other guests' measured barriers. Other k-points moved its change by up to 0.05 eV in five hops in Si and Ge.", "doubts": ["Some of these results are doubtful; see the notes after them."], "barrier_eV": 1.63, "each_run_with_its_scf": ["13.0 minutes on 32 vCPUs, with 21 GiB", "27.9 minutes on 32 vCPUs, with 21 GiB"], "notes_on_the_results": {"doubts": ["The program warned of gap_may_close, as given below."]}}, {"method": "CCSD(T) embedded in RPA+", "program": "dft", "how": "The value in RPA+ on HSE06's orbitals, plus the change when coupled cluster with singles, doubles and perturbative triples replaces it for 40 electrons on and around 1 N, 1 B and 2 As, in the same cell and at the same k-point. It keeps about 8 to 11 virtual natural orbitals for each occupied one, with an MP2 correction for more. The rest of the crystal stays in RPA+.", "known_error": "It wasn't checked on this sort of defect, and was no nearer than r²SCAN to other guests' measured barriers. A larger region or more virtual orbitals moved it by up to 0.03 eV in five simple closed-shell hops.", "doubts": ["Some of these results are doubtful; see the notes after them."], "barrier_eV": 1.59, "each_run_with_its_scf_and_rpa": ["29.1 minutes on 32 vCPUs, with 24 GiB", "29.1 minutes on 32 vCPUs, with 24 GiB"], "notes_on_the_results": {"doubts": ["The region's orbitals weren't clearly set apart from the rest in both structures, so the two regions may not be alike.", "The program warned of gap_may_close, as given below."]}}], "warnings_in_those_runs": {"gap_may_close": "In an SCF for embedding: The band gap may be spurious or overestimated because this calculation uses exact exchange with too few k-points.", "correlation_precision": "With these settings, the correlated method runs partly below double precision."}, "structures": {"about": "r²SCAN's places in the smaller cell, in Å, of the atoms near the change, at the minimum and then at the saddle, where like atoms are paired by nearness. The saddle needn't lie beside the minimum, so the arrows needn't show a single hop, and an atom's periodic image may be nearer to the guest than the place that is shown. A star marks CCSD(T)'s region.", "unit_cell_ang": [[4.784, 0.0, 0.0], [0.0, 4.784, 0.0], [0.0, 0.0, 4.784]], "supercell_ang": [[0.0, 0.0, 9.568], [9.568, 0.0, 0.0], [0.0, 9.568, 0.0]], "atoms": ["N* 0.00 0.00 0.00 → -0.03 -0.37 0.62", "B* -0.02 1.38 -0.02 → 0.21 0.91 0.00", "As* -1.27 -0.60 1.22 → -1.65 -0.57 1.33", "As* 1.22 -0.60 -1.27 → 1.28 -0.36 -1.33", "As 1.25 2.24 1.24 → 1.28 2.13 1.19", "As -1.29 2.22 -1.29 → -1.19 2.02 -1.18", "B -0.01 -1.63 2.42 → 0.05 -1.49 2.31", "As 1.19 -2.78 1.19 → 1.19 -2.76 1.15", "B 2.42 -1.63 -0.01 → 2.40 -1.56 -0.05", "B -2.47 -1.62 -0.05 → -2.58 -1.67 -0.04", "B -0.05 -1.62 -2.47 → -0.03 -1.53 -2.42", "B -0.03 3.32 2.41 → -0.02 3.25 2.36", "B 2.42 3.32 -0.03 → 2.40 3.28 -0.04", "B -0.02 3.32 -2.46 → -0.02 3.23 -2.41", "B -2.46 3.31 -0.02 → -2.41 3.23 -0.02", "As 1.16 -0.34 3.55 → 1.17 -0.32 3.56", "As -1.24 -2.78 -1.24 → -1.22 -2.73 -1.21", "B 2.35 0.86 2.35 → 2.40 0.87 2.38", "B -2.36 0.85 2.31 → -2.50 0.89 2.40"]}, "run_times": ["r²SCAN single point, in the DFT code, 2 runs (65 atoms): 16 to 17 s each on 16 vCPUs (AMD EPYC).", "HSE06 single point, in the DFT code, 2 runs (65 atoms): 71 to 77 s each on 16 vCPUs (AMD EPYC).", "RPA+ single point on r²SCAN's orbitals, in the DFT code, 2 runs (65 atoms): 726 to 842 s each on 32 vCPUs (AMD EPYC).", "RPA+ single point on HSE06's orbitals, in the DFT code, 2 runs (65 atoms): 783 to 1,674 s each on 32 vCPUs (AMD EPYC).", "CCSD(T) within RPA+ single point on HSE06's orbitals, in the DFT code, 3 runs (65 atoms): 1,738 to 1,748 s each on 32 vCPUs (AMD EPYC)."]}